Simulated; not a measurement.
{"formula": "MgPt2Sn2", "space_group": "C2/m", "property": "Mössbauer parameters", "of": {"nucleus": "119Sn"}, "method": {"name": "r²SCAN", "program": "dft", "known_error": "In our tests its isomer shifts missed 27 measured ones by 0.12 mm/s on average, and its splittings were typically a quarter off, and too large for tin(II)."}, "notes": ["The parameters are for atoms at rest. Velocities are for the γ ray of 23.87 keV. The splitting has the sign of eQVzz, for the excited level's tabulated quadrupole moment Q of −132 mb (Stone, IAEA, INDC(NDS)-0833, 2021).", "The isomer shift is against CaSnO₃ or SnO₂, from the density at the nucleus by a straight line that is fitted to the measured shifts of 27 sites. How well it ranks similar crystals hasn't been tested.", "Spin–orbit coupling is left out, which can move the gradients at and beside Pt and Sn. In our tests it moved some heavy elements' by next to nothing, and Bi's in Bi₂Se₃ by over half."], "structure": {"cell": {"a": 6.43, "b": 7.222, "c": 4.96, "beta": 107.49}, "sites": [["Mg", "2a", 0, 0, 0], ["Pt", "4h", 0, 0.1915, 0.5], ["Sn", "4i", 0.37, 0, 0.7078]], "relaxed_in": "r²SCAN", "starting_structure": "a guess, made by putting other elements into a known structure and scaling its cell"}, "values": {"sites": {"Sn": {"isomer_shift_mm_per_s": 1.76, "quadrupole_splitting_mm_per_s": -0.87, "Vzz_1e21_V_per_m2": 9.62, "asymmetry": 0.78, "Vzz_axis": "along c"}}}, "ground_state": {"method": "r²SCAN", "program": "dft", "energy_above_hull_meV_per_atom": 232, "magnetic_order": "none"}, "notes_on_the_results": {"notes": ["By Löwdin's projections, Sn's valence shell holds 1.47 s and 2.92 p electrons, of which the p orbital along the axis of Vzz holds 0.90 electrons, and the two across it 1.01 each on average. These counts move charge from anions to cations, so they compare only between sites with like neighbours, and to about 0.03 electron. In our tests an imbalance of under 0.2 electron followed the gradient poorly. In a few test crystals an s electron was worth about +3.6 mm/s of shift, and a p electron −0.4.", "The remaining notes are on the crystal's structure and ground state.", "Another structure of this formula, one from Alexandria in space group Pmmn, lies 180 meV per atom below the crystal."]}, "run_times": {"this_property": ["r²SCAN single point with electric field gradients, 2 runs (5 atoms): 8 s (1,960 k-points) and 47 s (3,456 k-points) on 16 vCPUs.", "r²SCAN single point (5 atoms, 800 k-points): 68 s on 4 vCPUs (Intel Xeon).", "Together these used 19 vCPU-minutes."]}}